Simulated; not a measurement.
{"formula": "Ta2CrMn8Al", "space_group": "Cm", "property": "plasma frequency and Fermi velocity", "method": {"name": "r²SCAN", "program": "The DFT code and BoltzTraP2 26.3.1", "known_error": "In our tests on 28 metals, its plasma frequencies missed the measured ones by 13% in the median and were mostly too high, most of all in the magnets Fe and FeSn, at 1.7 and 2.6 times the measured."}, "notes": ["BoltzTraP2 interpolated the bands from 1264 irreducible k-points. The sums over the Fermi surface are at 300 K, without spin–orbit coupling. The plasma frequency is Drude's, unscreened. All electrons are taken to have one mean free path λ, which isn't calculated. Correlations that make electrons heavier are left out.", "These are the figures of the magnetic order that is given, and can change much with that order.", "The remaining notes are on the crystal's structure and ground state.", "r²SCAN puts the magnetic metals Cr, Fe and Co too low in energy beside many of their compounds, so one that has been made can seem unstable, most of all where that element is among its competing phases.", "r²SCAN can give a metal moments that are too large, or that the real one lacks, and can choose the wrong order."], "values": {"plasma_frequency_eV": 1.16, "rms_fermi_velocity_1e5_m_per_s": 1.09, "resistivity_times_mean_free_path_1e-16_ohm_m2": 44.8, "lowest_plasma_frequency_eV": 0.81, "highest_plasma_frequency_eV": 1.45, "resistivity_times_mean_free_path_along_best_axis_1e-16_ohm_m2": 30.4, "resistivity_times_mean_free_path_along_worst_axis_1e-16_ohm_m2": 86.5}, "structure": {"cell": {"a": 8.55, "b": 4.994, "c": 7.867, "beta": 90.43}, "sites": [["Ta", "2a", 0, 0, 0], ["Ta", "2a", 0.0156, 0, 0.3525], ["Cr", "2a", 0.3163, 0, 0.8647], ["Mn", "2a", 0.4974, 0, 0.1803], ["Mn", "2a", 0.6626, 0, 0.9284], ["Mn", "2a", 0.6787, 0, 0.4295], ["Mn", "2a", 0.8494, 0, 0.6883], ["Mn", "4b", 0.0819, 0.2476, 0.6724], ["Mn", "4b", 0.2594, 0.2483, 0.1772], ["Al", "2a", 0.3372, 0, 0.4934]], "relaxed_in": "r²SCAN", "starting_structure": "a calculated one, made by putting other elements into a structure from the Materials Project or the Crystallography Open Database and relaxing it with the learned potential PET-OMat"}, "ground_state": {"method": "r²SCAN", "program": "dft", "energy_above_hull_meV_per_atom": 103, "magnetic_order": "antiferromagnetic"}, "notes_on_the_results": {"notes": ["The plasma frequency is 1.45 eV at 4° from the normal to the ab plane, 1.11 along b and 0.81 at 4° from a, with a root mean square of 1.16. On their own k-mesh, these sums have 0.60 states per eV and atom at the Fermi level.", "The resistivity times λ is 30.4 × 10⁻¹⁶ Ω m² along c, 44.5 along b and 86.5 along a, with a harmonic mean of 44.8.", "The remaining notes are on the crystal's structure and ground state.", "The crystal's relaxation began in space group P3m1 with 12 atoms in the primitive cell, and didn't keep that symmetry."]}, "run_times": {"this_property": ["r²SCAN single point with band energies, 15 runs (24 atoms, 280 k-points, spin-polarised): from 89 s (bands at 70 k-points) to 3.4 min (bands at 253 k-points) on 16 vCPUs (AMD EPYC), summing to 40 min.", "BoltzTraP2, band interpolation and Boltzmann transport, 4 runs (24 atoms, 22 bands): from 6 s (70 irreducible k-points) to 10 s (1,264 irreducible k-points) on 4 vCPUs (Intel Xeon), summing to 28 s.", "Together these used 11 vCPU-hours."]}}